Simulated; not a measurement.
{"formula": "Y2Au3GaAl4", "space_group": "P-4m2", "property": "relaxed structure and formation energy", "method": {"name": "r²SCAN", "program": "our DFT code", "known_error": "On alloys and other crystals with few anions or none in our tests, it missed measured formation enthalpies by 0.05 eV per atom and volumes by 1.5% on average. Its competing phases and elements may have used any of our builds. Put on one zero, their energies agreed within 0.13 meV per atom in nine of ten, but about one magnetic run in fifty ended in another state."}, "notes": ["A learned potential took the relaxation's first steps, and DFT finished it. No distortion of lower symmetry was looked for, except any that an order of spins or orbitals brings, so the crystal may be unstable against one.", "The values with spin–orbit coupling rest on a further run, with no atom moved. All the others leave it out. In our tests on six compounds, our DFT code and VASP differed by 0.01 eV per atom on average in the coupling's effect on the formation energy.", "The hull is built from a list of measured and predicted phases of these elements, in the same method. Most of those were relaxed by a learned potential and then loosely by DFT, which in a few left the potential's cell as it was.", "In our tests the cohesive energies of 22 transition metals missed by 0.4 eV per atom on average, and a compound carries its elements' errors in proportion.", "The states at the Fermi level are averaged over about 0.1 eV.", "A label such as Au1 counts that element's sites, in the structure's order.", "The formation energy is relative to hcp Y (ferromagnetic in r²SCAN, unlike the real metal; the moments lower that metal by about 40 meV per Y atom), fcc Au, α-Ga and fcc Al.", "Our list of phases has no other structure of this formula, so none was compared."], "values": {"formation_energy_eV_per_atom": -0.74, "energy_above_hull_meV_per_atom": 3, "cohesive_energy_eV_per_atom": 4.31, "band_gap_eV": 0.0, "states_at_fermi_level_per_eV_per_atom": 0.34, "unenhanced_sommerfeld_coefficient_mJ_per_K2_per_mol_of_atoms": 0.79, "density_g_per_cm3": 8.15, "volume_Å3_per_atom": 19.29, "magnetic_order": "none", "formation_energy_with_spin_orbit_eV_per_atom": -0.771, "band_gap_with_spin_orbit_eV": 0.0, "states_at_fermi_level_with_spin_orbit_per_eV_per_atom": 0.34, "dimensions_of_bonding": 3, "is_polar": false, "nearest_neighbours_Å": {"Au–Al": 2.44, "Ga–Al": 2.58, "Y–Al": 3.22}, "neighbours": {"Y": "8 Al (4 at 3.22 and 4 at 3.44 Å), 6 Au (4 at 3.26 and 2 at 3.39 Å) and 2 Ga at 3.39 Å", "Au1": "4 Al at 2.58 Å, 4 Ga at 3.00 Å and 4 Y at 3.39 Å [distorted cuboctahedron]", "Au2": "5 Al (1 at 2.44 and 4 at 2.57 Å) and 4 Y at 3.26 Å", "Ga": "4 Al at 2.58 Å, 4 Au at 3.00 Å and 4 Y at 3.39 Å [distorted cuboctahedron]", "Al1 and Al2": "4 Au at 2.57 Å, 4 Al at 3.00 Å and 4 Y at 3.44 Å [distorted cuboctahedron]", "Al3": "3 Au (1 at 2.44 and 2 at 2.58 Å), 2 Ga at 2.58 Å and 4 Y at 3.22 Å"}, "lowest_mixture_of_other_formulas": [{"formula": "Y4Au9Al13", "space_group": "P-6m2", "share_of_atoms": 0.63, "formation_energy_eV_per_atom": -0.708, "structure_is_by_analogy": true}, {"formula": "Y3Au4Al7", "space_group": "C2/m", "share_of_atoms": 0.17, "formation_energy_eV_per_atom": -0.75, "structure_is_from": "Alexandria"}, {"formula": "YGa2", "space_group": "P6/mmm", "share_of_atoms": 0.1, "formation_energy_eV_per_atom": -0.773, "structure_is_from": "the Materials Project"}, {"formula": "YAuGa", "space_group": "Imm2", "share_of_atoms": 0.1, "formation_energy_eV_per_atom": -0.921, "structure_is_by_analogy": true}], "energy_above_that_mixture_meV_per_atom": 3}, "structure": {"cell": {"a": 4.246, "c": 10.697}, "sites": [["Y", "2g", 0, 0.5, 0.2467], ["Au", "1a", 0, 0, 0], ["Au", "2g", 0, 0.5, 0.6346], ["Ga", "1b", 0.5, 0.5, 0], ["Al", "1c", 0.5, 0.5, 0.5], ["Al", "1d", 0, 0, 0.5], ["Al", "2g", 0, 0.5, 0.8628]], "relaxed_in": "r²SCAN", "before_relaxation": {"source": "a calculated one from the Alexandria database", "space_group": "P-4m2", "cell": {"a": 4.291, "c": 10.702}, "sites": [["Y", "2g", 0, 0.5, 0.2465], ["Au", "1a", 0, 0, 0], ["Au", "2g", 0, 0.5, 0.6335], ["Ga", "1b", 0.5, 0.5, 0], ["Al", "1c", 0.5, 0.5, 0.5], ["Al", "1d", 0, 0, 0.5], ["Al", "2g", 0, 0.5, 0.8632]]}}, "notes_on_the_results": {"notes": ["No lower state came from starting with parallel or opposed spins."]}, "run_times": {"relaxation_and_ground_state": ["The learned potential PET-MAD, first guess at the structure, which DFT may not use (10 atoms): 13 s on 4 vCPUs (AMD EPYC).", "Our DFT code, r²SCAN single point, 8 runs (10 atoms): from 8 s (196 k-points, light settings) to 26 s (196 k-points, spin-polarised, light settings) on 4 vCPUs (AMD EPYC), summing to 2.0 min.", "Our DFT code, r²SCAN single point, 4 runs (20 atoms, spin-polarised, light settings): from 14 s (98 k-points) to 23 s (108 k-points) on 16 vCPUs (AMD EPYC), summing to 71 s.", "Our DFT code, r²SCAN relaxation (10 atoms, 196 k-points, 5 steps): 21 s on 4 vCPUs (AMD EPYC).", "Our DFT code, r²SCAN single point with band energies (10 atoms, 256 k-points, bands at 115 k-points): 19 s on 16 vCPUs (AMD EPYC).", "Our DFT code, r²SCAN single point with density of states (10 atoms, 147 k-points, 1,176-point k-mesh for the density of states): 12 s on 16 vCPUs (AMD EPYC).", "Our DFT code, r²SCAN+SOC single point with density of states (10 atoms, 147 k-points, 1,176-point k-mesh for the density of states): 27 s on 16 vCPUs (AMD EPYC).", "Together these used 45 vCPU-minutes."]}}